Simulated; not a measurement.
{"title": "A matched pair for the selective deposition of Ru: Ru(chd)(CO)₃, with BuSH as the inhibitor, on Ru(0001) and on SiO₂", "precursor": "Ru(chd)(CO)₃ [tricarbonyl(1,3-cyclohexadiene)ruthenium]", "inhibitor": "BuSH [butanethiol]", "co-reactant": "H₂ [hydrogen]", "series": ["Selective deposition: each precursor, after BuSH [butanethiol], on two surfaces. The first is bare Ru(0001), and the second is amorphous SiO₂ with 4.1 OH per nm²", "Selective deposition: Ru(chd)(CO)₃ [tricarbonyl(1,3-cyclohexadiene)ruthenium], after each inhibitor, on two surfaces. The first is bare Ru(0001), and the second is amorphous SiO₂ with 4.1 OH per nm²"], "method": "Plane-wave PAW DFT, on periodic slabs. Learned potentials quenched any glass and proposed the poses and paths, and r²SCAN+rVV10 refined the lowest, so it gives the structures, bond lengths and charges. The other functionals' energies are single points on those structures, with hybrids only where the slab has a gap. A lower pose or path may exist, and only a few sorts of first reaction were searched. On a layer those were up to three sorts at what is left of the surface, and one attack on the inhibitor.", "known_errors": "Such calculations failed our test of whether they predict a measured selectivity. A kinetic rule, which we fixed beforehand, turned their energies into a call of growth on one surface, on the other, or with no selectivity. It was right for 22 of 50 published cases (44%), where always saying “no selectivity” is right for 25. Of the 25 selective cases it got 6 and had 3 backwards, and it called 9 of the other 25 selective. Where all the functionals agreed it was right for 19 of 38. On 24 further cases it got 11, as does that same guess. This tests the slabs, the energies and that rule together, and says nothing of any one energy's accuracy. The simpler comparisons of rates that are given here weren't tested themselves, and neither they nor the methods' agreement should be read as a forecast of whether or where a film grows. Each surface is one small, ideal patch, which is taken to stay as it is. A rate is that of the most reactive site that was found, however scarce, so a face with few such sites can seem as reactive as one with many. Steps, grain boundaries, dirt, later reactions, the precursor's decomposition in the gas and the growth of nuclei are left out, so a ratio of first steps' rates isn't a film's selectivity. This method's transition states missed our check against measurements: r²SCAN+rVV10 put 18 of 19, mostly of small molecules on silicon and metals, lower against the gas than experiments do, and was off by 0.38 eV on average (76% of their mean size, or 3.7 decades in a rate at 250 °C), and rev-vdW-DF2 by 0.30 eV (59%). A second check judged r²SCAN+rVV10's mean errors by pass marks that we fixed beforehand. Its measurements are mostly of small molecules, and its desorptions mostly of weakly bound ones, near 200 K. The 55 free-energy barriers to desorption from metals were 22% off, mostly too high, which passes, but is no better than guessing one value for all (rev-vdW-DF2 was 30% off, mostly too low, and misses). Without Au and Ag r²SCAN+rVV10's error is 32%, which would miss. The 31 on bare oxides and graphite were 18% off, which passes (rev-vdW-DF2 was 29% off, and misses). The 20 prefactors of desorption were 1.5 decades off, mostly too high, which only just passes, but is no better than guessing one value for all. The 16 free-energy barriers to a first reaction on metals were 26% off, mostly too low, which misses (rev-vdW-DF2 was 26% off, mostly too low, and misses). The 14 free-energy barriers to a layer's decomposition on metals were 51% off, mostly too high, which misses, and is no better than guessing one value for all (rev-vdW-DF2 was 50% off, and misses). The worst was four times too high, in a perfect layer that left its fragments no free site, and 3 more layers gave no value. The 10 chances that a precursor reacts at a collision were 4.2 decades off, too high in 8, which misses, and is no better than guessing one value for all (rev-vdW-DF2 was 4.0 decades off, too high in 8, and misses). About half of those references are our estimates from the dose that saturates a face, whereas the calculation is for its best site. The 12 chances that H₂ or CH₄ reacts at a collision with a metal were 1.6 decades off, too high in 12, which passes (rev-vdW-DF2 was 1.0 decades off, too high in 10, and passes). The 43 full layers' densities were 27% off, which misses. On metals the outcome was right for 42 of 43 molecules that react on heating, and 18 of 27 that leave whole, which misses. Another 5 of its slowest cases hadn't ended. No rate was checked for a precursor of Mo, Ru or Hf, on a native oxide, or for any precursor on a layer. The SiO₂ slab isn't in its lowest form. The values here count from the slab as it was prepared, unless they say otherwise.", "definitions": "Energies are electronic ones, in eV, with no zero-point term. A binding energy, a top and a reaction energy count from the surface and the molecule apart, and are negative where they lie lower. A reaction's top is its highest saddle, or what stands in for one, and its products may lie higher still. Its barrier is that top above the whole molecule's bound state, as it's given. No barrier was searched between that state and the gas or a path's start, so the desorption barrier is taken as the binding's size. A reaction's values are those of the site where its path was followed, and its product may lie lower at another. A table of the fastest reaction's rates takes each method's own fastest at each temperature. But on a layer each reaction's way in from the gas was followed too, and gives the top where it's the harder step. A layer's loss counts from the intact layer, with any co-reactant apart. It's that of one of the better-held molecules, so a weaker one may go sooner, and the last ones later. A method that has no value for it is given r²SCAN+rVV10's in the fates. Those and the uptakes are a freshly dosed layer's, before any co-reactant. A star marks what is bound to the surface, and ·H a molecule or ligand that has taken up a hydrogen.", "rates": {"about": "Rates are by transition-state theory, from each named method's energies on r²SCAN+rVV10's structures, with a value for each temperature. The spread is the range of the methods' logarithms. rev-vdW-DF2 and optB88-vdW are close kin, so their agreement shows little. Gases are ideal, with their translation, rigid rotation, symmetry number and spin. Calculated vibrations are r²SCAN+rVV10's harmonic ones, of the whole molecule and of the surface's light atoms that it engages. A small imaginary one counts as real, and any under 50 cm⁻¹ is raised to that. Estimated vibrations come from a rule of ours, which turns a gas's rigid motions into soft vibrations and is fitted to calculated ones, so their prefactors are only typical ones. On 919 calculated states, most of them outside that fit, it misses the free energy's thermal part by 12% on average (about 13-fold in a rate at 280 °C), and by far more with bulky ligands, so it's shifted to match a like calculated state where there is one. For a bulky precursor that is bonded or reacting on an insulator's layer, that shift instead comes from fits of ours to how tightly its structure is held, made on about 4,000 calculated states. With each face left out in turn, they miss those states' thermal part by 5% on average (about threefold in a rate at 250 °C). They're less sure in the most crowded states, and at a top that is no saddle. On a conductor's layer the same fits are used, and are less sure, since they were made on insulators. They're corrected there by half of their mean miss on the clean face, for that precursor or else for others. Every site is taken to cover 0.2 nm², to match the calculated one, to ignore its neighbours and to trap each molecule that strikes it while it's empty. Desorption follows from that by detailed balance. “At once” marks a constant over kT/h, about 10¹³ s⁻¹, where this theory fails and no spread is given. A reaction's rate is how fast an unreacted site is converted for good, if that were its only reaction. A product can fall back until its by-product leaves, or until a further step uses it up, which is assumed to take a second. Only the time that a site spends unreacted is counted, so a rate can exceed that step's. A layer's group that leaves as a molecule counts as lost only once it's in the gas. An H atom that splits off an arriving molecule on a metal is assumed not to return. The rate includes the wait for a molecule, so it can't exceed the collisions, and methods that all reach that limit may still differ on the barrier. Tunnelling, other conformers and a weakly bound molecule's free gliding are left out, so the spread isn't the whole error. These are single steps on an ideal face, and not rates of growth.", "celsius": [150, 250, 350], "pressures_Pa": {"precursor": 10, "inhibitor": 100, "co-reactant": 100}}, "surfaces": {"Ru(0001)": {"is": "bare Ru(0001)", "work_function_eV": {"r²SCAN+rVV10": 5.15}}, "SiO₂": {"is": "amorphous SiO₂ with 4.1 OH per nm²", "note": "This is one patch of 1.5 nm² of one glass, whose sites differ from each other and from other patches'. It has strained small rings, and hollows about 5 Å deep.", "slab's_band_edges_from_the_vacuum_eV": {"r²SCAN+rVV10": {"highest_filled": -8.15, "lowest_empty": -1.93}, "HSE06-D3(BJ)": {"highest_filled": -9.09, "lowest_empty": -1.75}}}}, "precursor_on_the_clean_surfaces": {"Ru(0001)": {"cell": "1.01 nm², 64 atoms before the gas, 3×3 k-points and 540 eV", "whole_molecule": {"held_by": "9 bonds between its C and the face's Ru, 3 bonds between its O and the face's Ru and 3 bonds between its Ru and the face's Ru", "shortest_distances_Å": {"its C to the face's Ru": 2.13, "its O to the face's Ru": 2.13, "its Ru to the face's Ru": 2.76}, "its_most_stretched_bond": "C–O, by 9%", "bader_charge_of_the_bound_molecule_e": -1.49, "binding_energy_eV": {"r²SCAN+rVV10": -4.23, "rev-vdW-DF2": -3.58, "optB88-vdW": -3.28, "spread": "0.95 eV (22%)"}, "vibrations": "calculated", "desorption": {"log10_prefactor_per_second_at_250_C": 20.9, "log10_rate_constant_per_second": {"r²SCAN+rVV10": [-29.4, -19.8, -13.3], "rev-vdW-DF2": [-21.7, -13.5, -8.0], "optB88-vdW": [-18.2, -10.7, -5.6], "spread": [11.2, 9.1, 7.7]}}}, "fastest_reaction_by_r²SCAN+rVV10_at_250_C": {"equation": "Ru(chd)(CO)₃ → Ru(chd)(CO)₂* + CO*", "doubts": ["Some of these results are doubtful; see the notes after them."], "sort": "scission of its Ru–CO bond", "lengths_at_its_top_Å": {"Ru–C, parting": 2.95}, "bader_charge_of_the_gas's_atoms_at_its_end_e": -1.12, "reaction_energy_eV": {"r²SCAN+rVV10": -4.79, "rev-vdW-DF2": -4.15, "optB88-vdW": -3.99, "spread": "0.80 eV (17%)"}, "vibrations": "calculated", "log10_prefactor_per_second_at_250_C": 13.0, "notes_on_the_results": {"doubts": ["Its reaction energy is that of a lower form of the product, to which no way was calculated."]}}, "other_reactions": [{"equation": "Ru(chd)(CO)₃ → C₉H₇O₃Ru* + H*, by C–H scission", "doubts": ["Some of these results are doubtful; see the notes after them."], "r²SCAN+rVV10": {"reaction_energy_eV": -3.67}, "notes_on_the_results": {"doubts": ["Another proposed path, which might be lower, came to nothing in DFT."]}}]}, "SiO₂": {"cell": "1.45 nm², 101 atoms before the gas, 1×1 k-points and 540 eV", "whole_molecule": {"held_by": "2 hydrogen bonds between its O and the face's H", "shortest_distances_Å": {"its O to the face's H": 1.79}, "bader_charge_of_the_bound_molecule_e": 0.03, "binding_energy_eV": {"r²SCAN+rVV10": -0.96, "rev-vdW-DF2": -0.81, "optB88-vdW": -1.17, "HSE06-D3(BJ)": -1.04, "ωB97M-V": -0.96, "spread": "0.36 eV (37%)"}, "vibrations": "calculated", "desorption": {"log10_prefactor_per_second_at_250_C": 19.0, "log10_rate_constant_per_second": {"r²SCAN+rVV10": [8.9, 10.8, 12.1], "rev-vdW-DF2": [10.7, 12.3, "at once"], "optB88-vdW": [6.4, 8.8, 10.4], "HSE06-D3(BJ)": [7.9, 10.1, 11.5], "ωB97M-V": [8.9, 10.8, 12.1], "spread": [4.3, 3.5, null]}}}, "fastest_reaction_by_r²SCAN+rVV10_at_250_C": {"equation": "Ru(chd)(CO)₃ → Ru(chd)(CO)₂* + CO", "doubts": ["Some of these results are doubtful; see the notes after them."], "sort": "loss of its CO to the gas", "lengths_at_its_top_Å": {"Ru–C, parting": 3.04, "Ru–O, forming": 2.7}, "reaction_energy_with_the_by_product_in_the_gas_eV": {"r²SCAN+rVV10": 0.91, "rev-vdW-DF2": 0.96, "optB88-vdW": 0.65, "HSE06-D3(BJ)": 0.76, "ωB97M-V": 0.55, "spread": "0.41 eV (45%)"}, "the_same_with_the_product_settled_to_a_lower_form_which_the_rates_do_not_use_eV": {"r²SCAN+rVV10": 0.72, "rev-vdW-DF2": 0.78, "optB88-vdW": 0.41, "HSE06-D3(BJ)": 0.58, "ωB97M-V": 0.39, "spread": "0.39 eV (54%)"}, "desorption_barrier_of_the_by_product_eV": {"r²SCAN+rVV10": 0.13, "rev-vdW-DF2": 0.11, "optB88-vdW": 0.16, "HSE06-D3(BJ)": 0.14, "ωB97M-V": 0.12, "spread": "0.05 eV (38%)"}, "vibrations": "calculated and estimated", "log10_prefactor_per_second_at_250_C": 14.9, "notes_on_the_results": {"doubts": ["Another proposed path, which might be lower, came to nothing in DFT."]}}, "other_reactions": [{"equation": "O–H* + Ru(chd)(CO)₃ → O–Ru(CO)₃(chd·H)*", "doubts": ["Its top is the highest structure on the lowest way through all that DFT's search calculated, and may be no true saddle."], "r²SCAN+rVV10": {"reaction_energy_eV": -0.69}, "notes_on_the_results": {"doubts": ["At 250 °C its product mostly falls back."]}}]}}, "inhibitor_on_the_clean_surfaces": {"Ru(0001)": {"cell": "1.01 nm², 64 atoms before the gas, 3×3 k-points and 510 eV", "whole_molecule": {"held_by": "2 bonds between its S and the face's Ru", "shortest_distances_Å": {"its S to the face's Ru": 2.3}, "bader_charge_of_the_bound_molecule_e": -0.01, "binding_energy_eV": {"r²SCAN+rVV10": -2.08, "rev-vdW-DF2": -1.77, "optB88-vdW": -1.71, "spread": "0.37 eV (18%)"}, "vibrations": "calculated", "desorption": {"log10_prefactor_per_second_at_250_C": 18.3, "log10_rate_constant_per_second": {"r²SCAN+rVV10": [-5.8, -1.2, 1.9], "rev-vdW-DF2": [-2.1, 1.8, 4.5], "optB88-vdW": [-1.4, 2.4, 4.9], "spread": [4.4, 3.6, 3.0]}}}, "fastest_reaction_by_r²SCAN+rVV10_at_250_C": {"equation": "BuSH → SBu* + H*, by S–H scission", "sort": "scission of its S–H bond", "lengths_at_its_top_Å": {"S–H, parting": 1.4}, "bader_charge_of_the_gas's_atoms_at_its_end_e": -0.54, "vibrations": "calculated", "log10_prefactor_per_second_at_250_C": 12.3}, "other_reactions": [{"equation": "BuSH → C₄H₉S* + H*, by C–H scission", "doubts": ["Some of these results are doubtful; see the notes after them."], "notes_on_the_results": {"doubts": ["Its reaction energy is that of a lower form of the product, to which no way was calculated."]}}]}, "SiO₂": {"cell": "1.45 nm², 101 atoms before the gas, 1×1 k-points and 540 eV", "whole_molecule": {"held_by": "2 hydrogen bonds between its S and the face's H", "shortest_distances_Å": {"its S to the face's H": 2.17}, "bader_charge_of_the_bound_molecule_e": 0.09, "binding_energy_eV": {"r²SCAN+rVV10": -0.94, "rev-vdW-DF2": -0.9, "optB88-vdW": -1.14, "HSE06-D3(BJ)": -1.03, "ωB97M-V": -0.94, "spread": "0.24 eV (26%)"}, "vibrations": "calculated", "desorption": {"log10_prefactor_per_second_at_250_C": 17.4, "log10_rate_constant_per_second": {"r²SCAN+rVV10": [7.6, 9.5, 10.8], "rev-vdW-DF2": [8.1, 9.9, 11.1], "optB88-vdW": [5.2, 7.5, 9.1], "HSE06-D3(BJ)": [6.5, 8.6, 10.0], "ωB97M-V": [7.6, 9.5, 10.8], "spread": [2.9, 2.4, 2.0]}}}, "fastest_reaction_by_r²SCAN+rVV10_at_250_C": {"equation": "OH* + BuSH → SBu* + H₂O", "sort": "condensation of its S–H with the face's O–H group", "lengths_at_its_top_Å": {"S–H, parting": 1.68, "Si–O, parting": 1.74, "H–O, forming": 1.16, "Si–S, forming": 2.47}, "desorption_barrier_of_the_by_product_eV": {"r²SCAN+rVV10": 0.2, "rev-vdW-DF2": 0.06, "optB88-vdW": 0.13, "HSE06-D3(BJ)": 0.06, "ωB97M-V": 0.17, "spread": "0.14 eV (70%)"}, "vibrations": "calculated", "log10_prefactor_per_second_at_250_C": 11.9}, "other_reactions": [{"equation": "BuSH → SBu* + H*, by S–H scission, opening one of the face's Si–O bonds", "notes_on_the_results": {"doubts": ["At 250 °C its product mostly falls back.", "A path with a saddle 0.12 eV lower was passed over, for its poorer product or its other stages."]}}]}}, "inhibitor_layers": {"Ru(0001)": {"form": "a layer of C₄H₉S from BuSH, held by S–Ru bonds (BuSH → C₄H₉S* + ½ H₂)", "molecules_in_the_cell": 9, "molecules_per_nm2": 5.7, "height_Å": 7.7, "bonds_to_the_face": {"S–Ru": {"for_each_molecule": 2.8, "mean_Å": 2.37}}, "share_of_the_face_hidden_from_above": 0.99, "widest_opening_from_above_Å": 0.2, "widest_opening_with_one_missing_Å": 2.3, "energy_of_adding_the_first_eV": {"r²SCAN+rVV10": -2.93, "rev-vdW-DF2": -2.64, "optB88-vdW": -2.6, "spread": "0.33 eV (11%)"}, "loss_by_heat": {"equation": "C₄H₉S* → C₄H₉* + S*", "doubts": ["Some of these results are doubtful; see the notes after them."], "reaction_energy_eV": {"r²SCAN+rVV10": 0.16, "rev-vdW-DF2": 0.11, "optB88-vdW": 0.09, "spread": "0.07 eV (44%)"}, "vibrations": "calculated and estimated", "log10_rate_of_crossing_its_top_per_molecule_per_second": {"r²SCAN+rVV10": [4.7, 6.3, 7.4], "rev-vdW-DF2": [5.4, 6.8, 7.8], "optB88-vdW": [5.0, 6.5, 7.6], "spread": [0.7, 0.5, 0.4]}, "notes_on_the_results": {"doubts": ["By r²SCAN+rVV10 at 250 °C its product mostly falls back, so its rate of crossing is an upper limit on its decomposing by this path.", "In C₄H₉S* → C₄H₉* + S* nothing was followed to the gas. Its products were reached by no joined path, and may still lie far above their lowest places. So the molecule may decompose nearly as fast as it crosses that top.", "Its reaction energy is that of a lower form of the product, to which no way was calculated.", "The layer is crowded, in that its weakest molecule gains 1.0 eV less than a lone one in r²SCAN+rVV10. Any one molecule's loss can relieve that, so a fast loss may only thin the layer.", "Some states of C₄H₉S* → C₄H₈ + SH* were found at another of the layer's molecules than its first path, so the atoms that are listed for those may be a bystander's."]}}, "loss_by_H₂": {"equation": "C₄H₉S* + H₂ → BuSH + H*", "doubts": ["Some of these results are doubtful; see the notes after them."], "note": "In r²SCAN+rVV10 its top is crossed far faster than this, and the rate is set by the escape of what leaves.", "reaction_energy_with_the_by_product_adsorbed_eV": {"r²SCAN+rVV10": 0.46, "rev-vdW-DF2": 0.58, "optB88-vdW": 0.65, "spread": "0.19 eV (41%)"}, "reaction_energy_with_the_by_product_in_the_gas_eV": {"r²SCAN+rVV10": 1.57, "rev-vdW-DF2": 1.49, "optB88-vdW": 1.74, "spread": "0.25 eV (16%)"}, "vibrations": "calculated", "log10_rate_per_molecule_per_second": {"r²SCAN+rVV10": [-9.5, -5.2, -2.9], "rev-vdW-DF2": [-7.8, -4.5, -2.4], "optB88-vdW": [-10.8, -6.9, -4.3], "spread": [3.0, 2.4, 1.9]}, "notes_on_the_results": {"doubts": ["Another proposed path, which might be lower, came to nothing in DFT.", "A stretch of its way has no located saddle, and a higher one may lie there.", "Its saddle is very loose, or another motion's.", "This is of H₂'s binding. No bound state of the whole molecule was found.", "The layer is crowded, in that its weakest molecule gains 1.0 eV less than a lone one in r²SCAN+rVV10. Any one molecule's loss can relieve that, so a fast loss may only thin the layer."]}}}, "SiO₂": {"form": "a layer of C₄H₉S from BuSH, held by S–Si bonds, in place of some of the face's OH (BuSH + OH* → C₄H₉S* + H₂O)", "molecules_in_the_cell": 5, "molecules_per_nm2": 3.4, "height_Å": 3.5, "bonds_to_the_face": {"S–Si": {"for_each_molecule": 1.0, "mean_Å": 2.11}}, "share_of_the_face_hidden_from_above": 0.94, "widest_opening_from_above_Å": 1.6, "widest_opening_with_one_missing_Å": 2.4, "face's_protons_left_in_the_cell": {"O–H": 1}, "energy_of_adding_the_first_eV": {"r²SCAN+rVV10": 0.24, "rev-vdW-DF2": 0.19, "optB88-vdW": 0.06, "HSE06-D3(BJ)": 0.06, "ωB97M-V": 0.2, "spread": "0.18 eV (75%)"}, "notes_on_the_results": {"doubts": ["By r²SCAN+rVV10 this form wouldn't be taken up in 100 s at 100 Pa and then stay for a second, between 100 and 300 °C, so the layer may not form.", "At 200 °C, with the inhibitor at 100 Pa and what it gives off at 0.1 Pa, this layer's free energy is about 1.7 eV a cell above that of the clean face, by r²SCAN+rVV10 and a lone molecule's thermal terms. So it would fill only with more of the inhibitor, or less of that gas."]}}}, "precursor_on_a_full_layer": {"Ru(0001)": {"note": "These take the layer as given, though r²SCAN+rVV10 doesn't show it to stay at 150 or 250 or 350 °C.", "whole_molecule": {"held_by": "no bond or hydrogen bond, going by distances", "shortest_distances_Å": {"its C to an inhibitor's H": 2.61}, "height_of_its_Ru_above_the_undisturbed_layer's_highest_heavy_atom_Å": 3.2, "bader_charge_of_the_bound_molecule_e": 0.0, "binding_energy_eV": {"r²SCAN+rVV10": -0.47, "rev-vdW-DF2": -0.39, "optB88-vdW": -0.61, "spread": "0.22 eV (47%)"}, "vibrations": "estimated", "desorption": {"log10_rate_constant_per_second": {"r²SCAN+rVV10": ["at once", "at once", "at once"], "rev-vdW-DF2": ["at once", "at once", "at once"], "optB88-vdW": [12.1, "at once", "at once"]}}}}, "SiO₂": "It wasn't calculated, since this layer isn't shown to stay at any of these temperatures, by any of the methods."}, "precursor_on_a_layer_with_one_molecule_missing": {"Ru(0001)": {"note": "These take the layer as given, though r²SCAN+rVV10 doesn't show it to stay at 150 or 250 or 350 °C.", "whole_molecule": {"held_by": "no bond or hydrogen bond, going by distances", "shortest_distances_Å": {"its H to an inhibitor's H": 2.27}, "height_of_its_Ru_above_the_undisturbed_layer's_highest_heavy_atom_Å": 1.7, "bader_charge_of_the_bound_molecule_e": -0.01, "binding_energy_eV": {"r²SCAN+rVV10": -0.49, "rev-vdW-DF2": -0.4, "optB88-vdW": -0.66, "spread": "0.26 eV (53%)"}, "vibrations": "estimated", "desorption": {"log10_rate_constant_per_second": {"r²SCAN+rVV10": ["at once", "at once", "at once"], "rev-vdW-DF2": ["at once", "at once", "at once"], "optB88-vdW": [11.6, 12.8, "at once"]}}}, "fastest_reaction_by_r²SCAN+rVV10_at_250_C": {"equation": "Ru(chd)(CO)₃ → C₉H₇O₃Ru* + H*, by C–H scission", "doubts": ["Some of these results are doubtful; see the notes after them."], "sort": "scission of one of its C–H bonds", "lengths_at_its_top_Å": {"C–H, parting": 1.81}, "reaction_energy_eV": {"r²SCAN+rVV10": 0.49, "rev-vdW-DF2": 0.75, "optB88-vdW": 0.34, "spread": "0.41 eV (84%)"}, "vibrations": "estimated", "log10_prefactor_per_second_at_250_C": 11.4, "notes_on_the_results": {"doubts": ["By r²SCAN+rVV10 at 250 °C its H could return within a second, so its rate holds only if that H is carried off.", "Its saddle wasn't followed down to the reactants and the products.", "Its product has a RuC₉H₇O₃ with no bond to the face or the layer. Whether that would stay wasn't calculated."]}}}, "SiO₂": "It wasn't calculated, since this layer isn't shown to stay at any of these temperatures, by any of the methods."}, "comparison": {"about": "These are calculated steps on ideal slabs, and no forecast of whether or where a film grows, even where the methods agree. A rule that we built on such steps called 22 of 50 published cases of selective deposition rightly (44%), where always saying “no selectivity” gets 25. What follows comes from the same states as the rates above. The precursor's uptake is how often an empty site gains it for at least a second. Where the bound molecule stays that long, every collision is assumed to count, less any that a calculated saddle before that state turns back. Otherwise it's the collisions times the chance of its likeliest reaction that leaves its central atom there. It has a range where a product can fall back or carry that atom off, or where the whole molecule, if it ignored its neighbours, would fill most sites but leaves within a second, as the further step that uses that state up takes a second or no time. Where r²SCAN+rVV10 has a by-product leave within that second, its calculated exit is the further step, and gives no range. By our own criterion the inhibitor stays where a lone molecule takes the layer's form within 100 s at 100 Pa, and then can't return to the gas within a second. A form that loses an H to a metal, or an acidic one to a bare metallic nitride's N or a metal's adsorbed O (whose hop to the metal is assumed), stays instead unless it's over 0.2 eV uphill in free energy, with that H adsorbed or gone as H₂ at 0.1 Pa, and always where we lack the H's energy. The layer is then taken to be complete, unless heat removes one of its molecules, or takes one over the top of a scission on a metal (other than a β hydrogen's), within a second, which may only thin it, and the precursor then has no rate. Nor has it where a form that wouldn't last crosses such a top, or loses one of two fragments other than H, sooner than it returns to the gas. Otherwise, where no form stays the surface is taken to be clean, though a few molecules may still break there, and where only another form does, whose layer wasn't calculated, the precursor has no rate. A layer is full by our own cut-off on what a further molecule gains, and a missing molecule's site is as it was before the inhibitor came. Further bonds, cross-links and reactions of a molecule's leftover ligands are left out, and only a few sorts of loss were searched. A form that has given off a by-product is assumed not to return, though on a hydroxylated oxide it might, by taking a neighbouring OH's proton.", "the_inhibitor's_fate": {"Ru(0001)": {"r²SCAN+rVV10": ["thins or decomposes", "thins or decomposes", "thins or decomposes"], "rev-vdW-DF2": ["thins or decomposes", "thins or decomposes", "thins or decomposes"], "optB88-vdW": ["thins or decomposes", "thins or decomposes", "thins or decomposes"]}, "SiO₂": {"r²SCAN+rVV10": ["reacts too slowly to stay", "reacts too slowly to stay", "reacts too slowly to stay"], "rev-vdW-DF2": ["reacts too slowly to stay", "reacts too slowly to stay", "reacts too slowly to stay"], "optB88-vdW": ["reacts too slowly to stay", "reacts too slowly to stay", "reacts too slowly to stay"], "HSE06-D3(BJ)": ["reacts too slowly to stay", "reacts too slowly to stay", "reacts too slowly to stay"], "ωB97M-V": ["reacts too slowly to stay", "reacts too slowly to stay", "reacts too slowly to stay"]}}, "log10_of_the_precursor's_uptake_on_Ru(0001)_over_that_on_SiO₂": {"without the inhibitor": {"r²SCAN+rVV10": ["4.6 to 12.4", "4.8 to 13.5", "4.9 to 12.0"], "rev-vdW-DF2": ["5.1 to 14.5", "5.2 to 14.6", "5.3 to 12.9"], "optB88-vdW": ["1.5 to 10.0", "2.3 to 10.7", "2.8 to 9.7"], "spread": [4.5, 3.9, 3.2]}}, "at_250_C": {"the inhibitor": "By r²SCAN+rVV10, on Ru(0001) the inhibitor thins or decomposes, and on SiO₂ it reacts too slowly to stay. On Ru(0001) heat breaks up a better-held molecule of the layer in very roughly 10^-6 s (C₄H₉S* → C₄H₉* + S*, +0.2 eV), though its fragments may rejoin. What that leaves can differ from the calculated gap.", "without the inhibitor": "By r²SCAN+rVV10, on Ru(0001) the precursor binds by 4.2 eV and stays, and is assumed to be taken up at every collision, which is an upper limit, as any barrier on its way in is left out. On SiO₂ the precursor is taken up by reacting (Ru(chd)(CO)₃ → Ru(chd)(CO)₂* + CO), at about 10^-9 s⁻¹, or at very roughly 10^-1 s⁻¹ if the product of another path (O–H* + Ru(chd)(CO)₃ → O–Ru(CO)₃(chd·H)*), which can fall back, is used up at once. On SiO₂ that reaction may have an easier way than the one that is given, so the rate may be too low. Its calculated uptake is at least tenfold faster on Ru(0001) by all 3 methods."}}, "run_times": {"about": "Measured hours of all the calculations that this pair draws on, most of which other records share. A card is a GPU.", "programs": ["dft", "dft", "PET-MAD-S 1.6.0", "dft-python", "simple-dftd3 1.7"], "r²SCAN+rVV10": {"core_hours": 2301.94}, "rev-vdW-DF2": {"core_hours": 301.92}, "optB88-vdW": {"core_hours": 361.17}, "HSE06-D3(BJ)": {"core_hours": 0.98, "card_hours": 0.14}, "ωB97M-V": {"core_hours": 9.75, "card_hours": 0.25}, "searches, and other runs": {"core_hours": 961.44, "card_hours": 0.31}}}